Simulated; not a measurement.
{"formula": "BaIr2GaP", "space_group": "I4mm", "property": "surface energy and work function", "of": {"face": "(0 0 1)", "terminations": ["half a plane of Ba, with P at 1.79 Å beneath it as cut", "half a plane of Ba, with Ga at 1.90 Å beneath it as cut"]}, "method": {"name": "r²SCAN on a slab", "program": "dft", "known_error": "In our r²SCAN tests, work functions were 0.2 eV too low on average and up to 0.7 (37 faces of 16 crystals), and five elements' mean surface energies within 21% of measurement; compounds' are untested."}, "notes": ["The surface stress is rough: in our test on one face of a metal, it went from 0.8 to 1.9 N/m with the mesh and the thickness.", "The cut leaves half of one plane on each side, and a face that ends in a whole plane can have very different values.", "The cut breaks 11.9 Ba–P (3.41 Å) bonds per nm², for the two new faces together.", "The slab's two sides differ, so its energy and stress are their means, and any pair of numbers is in the order of the terminations.", "The slab is bare and stoichiometric. A learned potential (PET-OMat) chose its cut and starting positions, from which r²SCAN relaxed it, with its middle held. A reconstruction may have been missed, and no other thickness was tried.", "The values leave out spin–orbit coupling."], "caution": "Some of these results are doubtful; see the notes after them.", "values": {"mean_surface_energy_J_per_m2": 0.79, "work_function_eV": [1.22, 1.54], "mean_tensile_surface_stress_averaged_over_directions_N_per_m": 0.8, "outer_atoms_move_out_from_slab_middle_A": [{"Ba": -0.3}, {"Ba": -0.35}]}, "structure": {"cell": {"a": 4.1, "c": 12.338}, "sites": [["Ba", "2a", 0, 0, 0], ["Ir", "4b", 0, 0.5, 0.232], ["Ga", "2a", 0, 0, 0.3464], ["P", "2a", 0, 0, 0.6453]], "relaxed_in": "r²SCAN", "starting_structure": "a calculated one from the Open Quantum Materials Database", "slab": {"atoms": 30, "thickness_A": 18.5, "surface_cell": {"a": 5.8, "b": 5.8, "gamma": 90.0}}}, "ground_state": {"method": "r²SCAN", "program": "dft", "energy_above_hull_meV_per_atom": 0, "magnetic_order": "none"}, "notes_on_the_results": {"notes": ["Those differ slightly, which adds to the error of any difference between the runs, and can by itself fail a check.", "A work function as low as this is doubtful, and the real one is probably higher.", "Another cut of this face gives 0.94 J/m², as the mean of its two sides."]}, "run_times": {"this_property": ["The learned potential PET-OMat, first guess at the structure, which DFT may not use (5 atoms): 9 s on 4 vCPUs (Intel Xeon).", "The learned potential PET-OMat, screening and relaxations of candidate slabs, 3 runs (at most 112 atoms): from 45 s (1 face) to 1.9 min (12 faces) on 16 vCPUs (AMD EPYC), summing to 3.6 min.", "r²SCAN relaxation in a fixed cell, 4 runs (cell with vacuum): from 27 s (15 atoms, 81 k-points, 5 steps) to 1.9 min (40 atoms, 30 k-points, 10 steps) on 16 vCPUs, summing to 3.9 min.", "r²SCAN single point, 6 runs: from 17 s (10 atoms, 1,100 k-points) to 3.5 min (25 atoms, 98 k-points, cell with vacuum) on 16 vCPUs, summing to 9.1 min.", "r²SCAN single point, 3 runs (5 atoms): from 1.8 min (2,156 k-points) to 3.8 min (2,254 k-points) on 4 vCPUs (Intel Xeon), summing to 8.7 min.", "r²SCAN relaxation in a fixed cell (30 atoms, 49 k-points, cell with vacuum, 4 steps): 5.0 min on 16 vCPUs (Intel Xeon).", "r²SCAN single point (30 atoms, 100 k-points, cell with vacuum): 2.7 min on 16 vCPUs (Intel Xeon).", "Together these used 7.1 vCPU-hours.", "These runs were for 5 cuts of its faces together."]}}